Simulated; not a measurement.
{"formula": "Zr5Al2Sn", "space_group": "I4/mcm", "property": "magnetic ground state among collinear orders", "method": {"name": "r²SCAN", "program": "dft", "known_error": "On metals with no moment on V to Ni or in an f shell in our tests, it told rightly whether a magnet has a net moment or is an antiferromagnet in 4 of 7, gave moments to 7 of 18 that have no magnetic order, and made weak magnets' moments several times too large. Its competing phases and elements may have used any of our builds. Put on one zero, their energies agreed within 0.13 meV per atom in nine of ten, but about one magnetic run in fifty ended in another state."}, "notes": ["The moments are spins alone, and a site's is that within a sphere whose radius is about 0.4 of its atom's shortest bond.", "A label such as Zr1 counts that element's sites, in the structure's order.", "The values with spin–orbit coupling rest on a further run, with no atom moved and the spins started along c. All the others leave it out.", "r²SCAN can give a metal moments that are too large, or that the real one lacks, and can choose the wrong order."], "caution": "Some of these results are doubtful; see the notes after them.", "values": {"magnetic_order": "ferromagnetic", "kind_of_order_is_decided_in_this_method": false, "net_moment_μB_per_formula_unit": 1.06, "magnetisation_T": 0.072, "site_moments_μB": {"Zr1": 0.22, "Zr2": [0.3, -0.1]}, "spin_polarisation_at_fermi_level_percent": -1, "with_spin_orbit": {"sizes_of_spin_moments_μB": {"Zr": {"from": 0.05, "to": 0.29}}, "net_spin_moment_μB_per_formula_unit": 1.28}, "without_it_on_the_same_k_points": {"sizes_of_spin_moments_μB": {"Zr": {"from": 0.05, "to": 0.29}}, "net_spin_moment_μB_per_formula_unit": 1.28}, "list_of_orders": [{"order": "parallel spins", "energy_meV_per_magnetic_atom": 0}, {"order": "spins opposed in 1/4 of the Zr1–Zr2 pairs at 3.35 Å, 1/4 of the Zr2–Zr2 pairs at 3.49 Å and half of the Zr1–Zr1 pairs at 5.24 Å", "energy_meV_per_magnetic_atom": 1.8}, {"order": "spins opposed in 1/4 of the Zr1–Zr2 pairs at 3.35 Å, half of the Zr2–Zr2 pairs at 3.49 Å and none of the Zr1–Zr1 pairs at 5.24 Å", "energy_meV_per_magnetic_atom": 4.4}]}, "structure": {"cell": {"a": 7.416, "c": 12.484}, "sites": [["Zr", "4c", 0, 0, 0], ["Zr", "16l", 0.1606, 0.6606, 0.1512], ["Al", "8h", 0.3678, 0.8678, 0], ["Sn", "4a", 0, 0, 0.25]], "relaxed_in": "r²SCAN", "starting_structure": "a calculated one from the Alexandria database"}, "ground_state": {"method": "r²SCAN", "program": "dft", "energy_above_hull_meV_per_atom": 50}, "notes_on_the_results": {"notes": ["By their coarse meshes of k-points, the list's energies can be several meV off.", "The polarisation is averaged over about 0.1 eV, and is negative since it favours the minority spin.", "The magnetic order is undecided, since the lowest states are too close to rank with confidence. One of them has a net moment of 2.5 μB per formula unit, and the values are for another.", "This is the lowest state found from 66 collinear starts. The list's distances and energies, per magnetic atom, are from rougher runs with fewer k-points, on the structure relaxed from parallel spins. With the two compared states relaxed and with the full k-points, the best other state lies 5.3 meV per magnetic atom higher. The list leaves out further states, from +4.9 up. The atoms that count as magnetic here are 3/5 of the Zr.", "In its magnetic order, a distortion strains the crystal by up to 0.3% and shifts atoms by up to 0.09 Å, which is averaged out in the structure that is given."]}}